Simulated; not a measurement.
{"formula": "Cs(Cl2)(NO3)2", "space_group": "P-1", "property": "electric field gradients and quadrupole couplings", "method": {"name": "r²SCAN", "program": "dft", "known_error": "In our tests on 74 crystals, none a known magnet or with a U, 83 quadrupole couplings lay typically 10% from the measured ones, but small ones can be far off, and in four salts with nearly degenerate d orbitals Fe's Mössbauer splittings were mostly 1.6 to 3 times too large."}, "notes": ["The gradients are for atoms at rest. Vzz is the tensor's principal value of largest size. A coupling is the size of eQVzz/h, for the isotope's tabulated quadrupole moment Q (Stone, IAEA, INDC(NDS)-0833, 2021). A site's number counts its element's sites in the structure's order.", "The gradients are those of the magnetic state, whose order, uneven filling of the orbitals or slight distortion can give a site a gradient or an asymmetry that the structure's symmetry forbids. Where it makes a site's atoms differ, the largest is given. An NQR line leaves out the hyperfine field of that order, which would split it.", "The remaining notes are on the crystal's structure and ground state.", "Without a U, r²SCAN can turn an insulating oxide or halide with moments into a metal.", "r²SCAN can give a metal moments that are too large, or that the real one lacks, and can choose the wrong order."], "caution": "Some of these results are doubtful; see the notes after them.", "structure": {"cell": {"a": 5.576, "b": 6.302, "c": 6.762, "alpha": 99.87, "beta": 109.99, "gamma": 100.53}, "sites": [["Cs", "1a", 0, 0, 0], ["N", "2i", 0.3202, 0.7775, 0.5375], ["Cl", "2i", 0.472, 0.5756, 0.1319], ["O", "2i", 0.1156, 0.7111, 0.3705], ["O", "2i", 0.3144, 0.8491, 0.7177], ["O", "2i", 0.4609, 0.2265, 0.4747]], "relaxed_in": "r²SCAN", "starting_structure": "a calculated one from the Alexandria database"}, "values": {"sites": {"Cs": {"Vzz_1e21_V_per_m2": 5.24, "asymmetry": 0.89, "isotope": "133Cs", "quadrupole_coupling_size_MHz": 0.435, "highest_NQR_line_MHz": 0.085}, "N": {"Vzz_1e21_V_per_m2": -0.3, "asymmetry": 0.83, "isotope": "14N", "quadrupole_coupling_size_MHz": 0.149, "highest_NQR_line_MHz": 0.142}, "Cl": {"Vzz_1e21_V_per_m2": 51.9, "asymmetry": 0.08, "Vzz_axis": "towards a neighbouring Cl", "isotope": "35Cl", "quadrupole_coupling_size_MHz": 103, "highest_NQR_line_MHz": 51.4}, "O1": {"Vzz_1e21_V_per_m2": 19.1, "asymmetry": 0.56, "isotope": "17O", "quadrupole_coupling_size_MHz": 11.8, "highest_NQR_line_MHz": 3.36}, "O2": {"Vzz_1e21_V_per_m2": 19.2, "asymmetry": 0.54, "isotope": "17O", "quadrupole_coupling_size_MHz": 11.9, "highest_NQR_line_MHz": 3.4}, "O3": {"Vzz_1e21_V_per_m2": 19.1, "asymmetry": 0.29, "isotope": "17O", "quadrupole_coupling_size_MHz": 11.8, "highest_NQR_line_MHz": 3.48}}}, "ground_state": {"method": "r²SCAN", "program": "dft", "energy_above_hull_meV_per_atom": 51, "magnetic_order": "ferromagnetic", "kind_of_order_is_decided_in_this_method": false}, "notes_on_the_results": {"notes": ["By Löwdin's projections, Cl's p orbital along the axis of Vzz holds 1.08 electrons, and the two across it 1.93 each on average. These counts move charge from anions to cations, so they compare only between sites with like neighbours, and to about 0.03 electron. In our tests such counts followed large changes of a gradient, but not always those of about 10%.", "At Cs, N, O1, O2 and O3, a coarser mesh of k-points may change the gradient by up to a quarter, or by 0.04 × 10²¹ V/m² where it is small.", "Where the asymmetry is near 1, Vzz's sign and axis say little.", "The remaining notes are on the crystal's structure and ground state.", "The ground state's Fermi level lies about 0.2 eV below a gap of about 2.8 eV, with 1 hole between them for every 11 atoms."]}, "run_times": {"this_property": ["r²SCAN single point with electric field gradients, 2 runs (11 atoms, spin-polarised): 91 s (490 k-points) and 2.9 min (960 k-points) on 16 vCPUs (Intel Xeon).", "r²SCAN single point (11 atoms, 490 k-points, spin-polarised): 80 s on 16 vCPUs (Intel Xeon).", "Together these used 92 vCPU-minutes."]}}